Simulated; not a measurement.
{"material": "amorphous Ta₅₇La₃₃Hf₁₀ oxide", "family": "amorphous high-κ oxides", "design": {"base": "Ta", "second": "Hf", "second_percent": 10, "third": "La", "third_percent": 33, "fourth": null, "fourth_percent": 0, "nitrogen": 0}, "nominal_atomic_percent": {"Hf": 3.21, "La": 10.58, "O": 67.95, "Ta": 18.27}, "method": "The learned potential PET-MAD-S 1.6 cooled 6 melts of about 100 atoms (starting temperature 4200 to 4500 K) at 92 to 98 K/ps, with its pressure corrected to DFT's, to 45% of their starting temperature, and then to 300 K in a few ps. r²SCAN+rVV10 then relaxed each glass's atoms and volume at 0 K. Springs kept the hot anions from pairing. So fast a quench leaves more disorder than a real glass has, and the composition may really crystallise or unmix. VASP then calculated the cells in r²SCAN+rVV10 at one k-point, without spin. A cell counts as relaxed if no force is over 0.15 eV/Å. A learned potential proposes how the ions follow a strain or a field, and directions in which it slides are pinned. That can leave one cell's modulus a fifth too high. The moduli are Voigt's averages, an upper bound. Neighbours are counted within 1.32 times the cation's usual distance to its three nearest anions, and their means are over the cations. The mean bond length averages each kind of bond's median. The formation energy is from the elements' crystals and molecules, whose runs had their own cutoff and k-meshes, with no correction. The electrons' responses are plain r²SCAN's. The spectrum is of independent electrons on a finer mesh, with the empty bands raised by HSE06's shift. Tauc's line is fitted where α is 30,000 to 200,000 per cm, and no gap is given where it ends well below the cells' lowest transitions. The index is at 633 nm, from ε∞ in a finite field, with that spectrum's dispersion.", "check_against_measurements": {"summary": "Against measurements on dense films and bulk glasses of oxides and oxynitrides, this method's mean error, and its root-mean-square error in a change, were: density 1% low and 5% (45 cases); Young's modulus 18% low and 21% (29 cases); index 1% high and 3% (34 cases); dielectric constant κ 3% low and 37% (76 cases); Tauc gap 13% low and 23% (31 cases, and 1 with no value). Over amorphous materials of all sorts, they were 1% high and 2% for 50 bond lengths, and 1% high and 13% for 53 coordination numbers. No formation energy or thermal conductivity was compared.", "properties": {"density": {"bar": "met", "least_change_taken_as_resolved": "12%"}, "Young's modulus": {"bar": "missed, with an error in a change of 21% (23% among films), against a bar of 11% and 64% for predicting no change", "least_change_taken_as_resolved": "26%"}, "refractive index": {"bar": "missed, with an error in a change of 4.1% among films, against a bar of 3.5% and 19% for predicting no change", "least_change_taken_as_resolved": "7%"}, "dielectric constant κ": {"bar": "missed, with an error in a change of 37% (45% among films), against a bar of 15% and 90% for predicting no change", "least_change_taken_as_resolved": "57%"}, "Tauc gap": {"bar": "missed, with an error in a change of 23%, against a bar of 9% and 39% for predicting no change", "least_change_taken_as_resolved": "26%"}, "mean bond length": {"bar": "missed, with an error in a change of 2.7% among films, against a bar of 2% and 22% for predicting no change", "least_change_taken_as_resolved": "4%"}, "mean coordination number": {"bar": "missed, with an error in a change of 13% (15% among films), against a bar of 10% and 69% for predicting no change", "least_change_taken_as_resolved": "17%"}}}, "known_limit": "In the comparison with measurements, five of nine films with much La or Zr had a calculated κ of 1.6 to 1.8 times the measured one, though two of LaLuO₃ had a third too little. So a rise in κ that comes from adding either may not be real.", "density_g_per_cm3": {"mean": 7.396, "standard_error": 0.055, "cells": 6}, "youngs_modulus_gpa": {"mean": 81.654, "standard_error": 2.896, "cells": 6}, "refractive_index": {"mean": 2.055, "standard_error": 0.011, "cells": 4}, "static_dielectric_constant": {"mean": 18.945, "standard_error": 0.935, "cells": 4}, "tauc_gap_ev": {"mean": 5.076, "standard_error": 0.062, "cells": 4}, "mean_coordination": {"mean": 6.238, "standard_error": 0.056, "cells": 6}, "mean_bond_length_angstrom": {"mean": 2.181, "standard_error": 0.006, "cells": 6}, "formation_energy_ev_per_atom": {"mean": -3.367, "standard_error": 0.003, "cells": 6}, "reuss_lower_bound_on_youngs_modulus_gpa": 72.024, "neighbours": {"Hf": {"O": {"number": 6.158, "median_distance_angstrom": 2.09}}, "La": {"O": {"number": 7.359, "median_distance_angstrom": 2.496}}, "O": {"Hf": {"number": 0.286, "median_distance_angstrom": 2.09}, "La": {"number": 1.152, "median_distance_angstrom": 2.496}, "Ta": {"number": 1.506, "median_distance_angstrom": 1.957}}, "Ta": {"O": {"number": 5.6, "median_distance_angstrom": 1.957}}}, "spectrum": {"note": "Near and below the gap it includes the defect states that so fast a quench leaves.", "photon_energy_ev": [4.1, 4.6, 5.1, 5.6, 6.1, 6.6, 7.1, 7.6, 8.1], "epsilon_2": [0.0, 0.011, 0.041, 0.628, 2.238, 4.005, 5.167, 5.159, 4.79]}, "notes_on_the_results": {"remarks": ["HSE06's highest filled and lowest empty levels at Γ, which may be a defect's, lie 4.93, 4.54, 4.84, 5.32 eV apart in the cells. It puts the six levels on each side of the gap 1.08 eV further apart, on average, than r²SCAN does.", "Tauc's line is fitted to the cells' mean r²SCAN spectrum of independent electrons, raised by that much, where α is 30,000 to 200,000 cm⁻¹. α first reaches 10,000 cm⁻¹ at 5.25 eV and 100,000 cm⁻¹ at 5.75 eV.", "The cells' own indices are 2.043, 2.088, 2.051, 2.040, and those cells' mean density is 7.390 g/cm³."]}, "run_times": ["melt and quench on the learned potential PET-MAD-S 1.6 (with VASP's single points, to correct its pressure), 6 runs (96 to 103 atoms): 6,751 to 9,621 s each on 4 vCPUs (AMD EPYC).", "r²SCAN+rVV10 relaxation in VASP, 6 runs (96 to 103 atoms): 753 to 5,496 s each on 16 vCPUs (AMD EPYC, Intel Xeon).", "r²SCAN response to a field in VASP, 4 runs (97 to 103 atoms): 3,032 to 4,993 s each on 16 vCPUs (AMD EPYC).", "r²SCAN+rVV10 force constants in VASP, 4 runs (97 to 103 atoms): 660 to 1,259 s each on 16 vCPUs (AMD EPYC, Intel Xeon).", "r²SCAN+rVV10 elastic constants in VASP, 6 runs (96 to 103 atoms): 1,592 to 2,421 s each on 16 vCPUs (AMD EPYC, Intel Xeon).", "HSE06 levels in VASP, 4 runs (97 to 103 atoms): 248 to 435 s each on 16 vCPUs (AMD EPYC, Intel Xeon).", "r²SCAN optical spectrum in VASP, 4 runs (97 to 103 atoms): 776 to 1,871 s each on 16 vCPUs (AMD EPYC, Intel Xeon)."]}